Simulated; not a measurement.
{"formula": "NiPt5", "space_group": "P4/mmm", "property": "band gap", "method": {"name": "HSE06, without phonons or spin–orbit coupling", "program": "dft", "known_error": "In our tests HSE06 closed several narrow gaps, of up to 0.3 eV, and an optical one of 0.75 eV. A zero can also be false where the real crystal has a lower symmetry."}, "notes": ["The remaining notes are on the crystal's structure and ground state.", "r²SCAN can give a metal moments that are too large, or that the real one lacks, and can choose the wrong order."], "caution": "The crystal's structure or ground state is in some doubt; see the notes after the results.", "structure": {"cell": {"a": 2.756, "c": 11.534}, "sites": [["Ni", "1a", 0, 0, 0], ["Pt", "1d", 0.5, 0.5, 0.5], ["Pt", "2g", 0, 0, 0.326], ["Pt", "2h", 0.5, 0.5, 0.149]], "relaxed_in": "r²SCAN", "starting_structure": "a calculated one from the Alexandria database"}, "values": {"band_gap_eV": 0.0}, "ground_state": {"method": "r²SCAN", "program": "dft", "energy_above_hull_meV_per_atom": 11, "band_gap_eV": 0.0, "band_gap_with_spin_orbit_eV": 0.0, "magnetic_order": "ferromagnetic"}, "notes_on_the_results": {"notes": ["Neither spin has a gap at the Fermi level in HSE06.", "The remaining notes are on the crystal's structure and ground state.", "Another structure of this formula, one from Alexandria in space group Cmmm, lies 11 meV per atom below the crystal."]}, "run_times": {"this_property": ["HSE06 single point with band energies (6 atoms, 200 k-points, bands at 11 k-points, spin-polarised): 5.6 min on 16 vCPUs (AMD EPYC).", "HSE06 single point (6 atoms, 200 k-points, spin-polarised): 78 s on 16 vCPUs (AMD EPYC).", "Together these used 1.8 vCPU-hours."]}}